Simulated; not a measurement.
{"material": "amorphous SiO₂/largely crystalline HfO₂ with an oxide layer of 75% Sn and 25% Li", "family": "dipole layers between amorphous silica and largely crystalline hafnia", "design": {"dopant": "Sn", "codopant": "Li", "share": 25}, "added_cations_1e14_per_cm2": {"Li": 1.81, "Sn": 5.44}, "method": "Learned potentials made this structure. NEP89 quenched the two films, and PET-MAD relaxed them, and then, with every mass set to 25 u, melted the middle of the stack at 5000 K, held it at 3200 K for 4.5 ps, cooled it to 1400 K in 9 ps and then to 100 K, and relaxed it. r²SCAN at 500 eV (PAW, Γ point, dipole correction) then relaxed it for up to 12 steps, towards 0.12 eV/Å. Atoms tagged 0 stayed where the potentials put them, and those tagged 2 moved as one body. The undoped stacks' and crystalline oxides' values were calculated beforehand in the DFT code, with the same PAW files. A threshold shift is the vacuum step of a blank, which is the same stack with a layer of HfO₂, less this stack's.", "check_against_measurements": "This method missed its check: for six elements, differences between mean shifts were 0.32 V off, where 0.25 was allowed and predicting no change gives 0.44. That supports a large change's direction, and not its size. The other quantities are unchecked. No measured shift was compared for Li. No measured shift was compared for Sn.", "limits": "There is no silicon channel, gate metal or fixed charge, and the layer was put at the interface by hand. The potentials have no explicit long-range electrostatics. PET-MAD's energies favour large dipoles more than r²SCAN's do, so it probably exaggerates differences between layers. The slab's free faces can set its gap. The melt's height is fixed by an assumed volume for each oxide, which the added thickness mostly repeats.", "note": "This is one small glass. Its step scatters from glass to glass by 0.6 to 1.2 V, depending on the layer, so only the mean of many is a prediction. A state's shares are as the DFT code divides it among the atoms, and another division would give other shares.", "zero_of_the_shifts": "The blank only adds HfO₂ to HfO₂, which should shift nothing, yet its vacuum step lies 0.26 ± 0.05 V from that of the stack with no layer, for an unknown cause. So the zero of these shifts is unsure by about that much, and those from the blank were mostly more negative than the measured ones.", "threshold_shift_of_all_cells_V": {"mean": -0.307, "standard_error": 0.076, "cells": 122, "mean_from_the_stack_with_no_layer": -0.059}, "r2SCAN": {"vacuum_step_hafnia_less_silica_eV": -1.465, "slab_gap_eV": 3.113, "highest_filled_state_shares": {"O": 0.95, "Si": 0.0, "Hf": 0.04, "Sn": 0.01, "Li": 0.0}, "lowest_empty_state_shares": {"O": 0.58, "Si": 0.03, "Hf": 0.05, "Sn": 0.35, "Li": 0.01}, "threshold_shift_V": -0.215, "largest_force_left_eV_per_angstrom": 0.092, "dopants": {"Li": {"effective_coordination_number": 3.17, "oxygen_bond_angstrom": 1.976, "share_of_its_oxygens_on_Si": 0.0, "share_of_its_oxygens_on_Hf": 1.0}, "Sn": {"effective_coordination_number": 4.89, "oxygen_bond_angstrom": 2.005, "share_of_its_oxygens_on_Si": 0.23, "share_of_its_oxygens_on_Hf": 0.77}}, "Si_O_Si_bridges": 44, "oxygens_on_one_Si": 8, "O_O_bonds": 0}, "structure_from_the_learned_potentials": {"cell_angstrom": [10.5, 10.5, 29.0], "elements": "O O Si O O Si O Si Si O O O Si O O O O O O O O O O Si O O O O O Si Si O Si Si O O O O Si O O O O Si Si O Si Si Si O O Si Si O Si O O O Si O O O Si O Si O O Si O O O Si O O Hf O O O Hf O Hf O O O O O O Hf O O Hf O O O O O Hf O Hf O Hf O Hf O Hf Hf O Hf Hf Hf O Hf O O Hf O O Hf O Hf O Hf O O O O O O O O Hf Hf O Hf O O O O Hf O Hf O O O O Sn O O O Sn Sn Sn O O Sn O O O O Sn Li O O Li O", "tags": "101110010000011110111100011001100101111000100010100000101101001000011010121221211211122112111121122211222212222121212122112212211112111222211212111111111111111111111", "positions_angstrom": [[5.181, 7.442, 10.552], [4.267, 9.809, 8.873], [3.121, 1.138, 11.835], [5.329, 9.505, 18.12], [0.315, 3.288, 13.626], [1.011, 0.326, 6.826], [6.202, 9.382, 6.953], [8.882, 7.362, 12.117], [4.406, 6.244, 7.295], [1.91, 1.123, 5.724], [3.037, 5.492, 7.685], [6.726, 3.792, 5.265], [10.164, 8.204, 6.713], [1.297, 6.468, 9.779], [7.362, 7.253, 11.564], [2.547, 10.307, 12.619], [8.909, 3.293, 11.682], [7.624, 4.59, 7.683], [2.369, 8.944, 10.383], [6.513, 0.236, 13.58], [2.561, 2.494, 12.463], [2.712, 1.011, 10.269], [8.337, 10.475, 7.943], [10.288, 6.881, 9.255], [7.386, 8.302, 8.992], [1.956, 3.962, 9.438], [5.295, 5.793, 12.877], [5.408, 3.419, 7.547], [9.9, 5.67, 8.249], [2.38, 8.776, 11.994], [6.201, 0.458, 12.011], [10.489, 1.35, 7.531], [3.357, 1.663, 6.251], [2.023, 5.217, 10.461], [8.288, 2.269, 6.612], [1.307, 4.78, 11.833], [3.561, 5.516, 10.892], [2.608, 4.452, 14.174], [6.62, 8.188, 10.477], [9.252, 4.658, 5.761], [2.946, 2.609, 7.532], [0.332, 9.541, 6.1], [4.708, 1.076, 11.952], [2.288, 4.052, 7.861], [7.985, 3.82, 6.293], [8.599, 2.178, 9.247], [7.85, 2.761, 10.554], [4.647, 9.438, 7.332], [2.774, 10.152, 9.392], [0.233, 6.815, 6.078], [1.908, 10.267, 8.05], [6.268, 4.406, 8.536], [8.918, 1.454, 7.85], [4.84, 5.424, 5.929], [1.721, 3.771, 13.015], [10.433, 8.205, 8.327], [8.861, 8.82, 12.845], [6.717, 3.843, 10.0], [7.622, 9.087, 7.607], [9.588, 7.175, 10.655], [4.16, 0.255, 6.479], [5.475, 5.844, 8.503], [9.505, 2.521, 13.028], [4.175, 7.852, 7.085], [10.364, 5.351, 6.717], [8.543, 8.26, 6.554], [1.026, 4.237, 6.86], [4.438, 6.592, 11.714], [0.946, 8.358, 12.547], [4.233, 2.712, 5.335], [7.101, 1.598, 11.346], [5.255, 3.833, 5.95], [2.672, 9.603, 17.842], [6.555, 0.828, 23.674], [6.65, 2.534, 19.554], [6.558, 4.327, 23.684], [1.304, 0.826, 23.675], [0.154, 0.756, 20.05], [2.599, 9.568, 23.306], [8.197, 6.018, 18.434], [9.246, 7.755, 18.463], [9.325, 2.575, 21.915], [8.517, 2.522, 14.291], [7.589, 5.281, 15.335], [10.0, 1.035, 12.579], [8.996, 7.827, 23.727], [6.603, 6.074, 21.723], [4.044, 4.236, 18.253], [3.093, 7.61, 16.411], [6.6, 9.577, 21.717], [1.462, 5.986, 19.534], [7.868, 3.362, 18.182], [2.662, 0.775, 19.781], [7.844, 7.904, 20.002], [6.604, 2.584, 21.721], [0.115, 7.821, 20.12], [8.243, 3.383, 16.164], [1.352, 6.072, 21.723], [2.602, 2.571, 23.309], [6.556, 7.829, 23.676], [6.751, 9.598, 19.607], [5.25, 2.58, 18.11], [7.851, 9.574, 23.301], [4.072, 9.57, 21.915], [10.438, 0.825, 22.201], [7.852, 2.573, 23.305], [7.915, 0.937, 19.652], [7.852, 6.074, 23.308], [2.6, 6.069, 23.31], [10.437, 7.824, 22.202], [3.745, 7.821, 23.733], [6.377, 1.09, 15.344], [3.75, 4.32, 23.735], [6.213, 3.074, 15.234], [5.186, 7.822, 22.205], [0.609, 6.888, 17.918], [4.074, 6.072, 21.922], [4.066, 0.82, 18.161], [1.304, 7.821, 23.678], [10.441, 4.325, 22.205], [2.818, 4.36, 19.806], [1.5, 9.584, 19.62], [8.996, 0.822, 23.726], [9.323, 9.576, 21.91], [8.01, 1.271, 16.559], [3.744, 0.816, 23.728], [1.354, 2.581, 21.722], [0.14, 9.574, 18.036], [2.751, 2.484, 17.92], [2.28, 5.005, 17.436], [6.596, 6.263, 19.626], [5.191, 4.324, 22.209], [5.372, 7.903, 20.085], [1.423, 2.471, 19.526], [9.924, 4.475, 16.166], [4.077, 2.574, 21.922], [1.35, 9.572, 21.719], [9.0, 4.323, 23.729], [5.186, 0.822, 22.203], [8.144, 9.477, 18.091], [1.111, 8.473, 16.497], [1.307, 4.324, 23.683], [5.388, 0.829, 19.98], [9.324, 6.074, 21.919], [2.664, 7.689, 19.62], [5.811, 4.915, 14.541], [1.015, 6.818, 15.098], [4.499, 5.114, 15.959], [4.73, 0.709, 16.219], [9.287, 0.693, 18.194], [4.067, 7.972, 18.218], [9.536, 6.191, 15.163], [0.021, 2.254, 17.948], [3.489, 7.691, 12.486], [2.633, 5.794, 15.637], [6.399, 9.667, 11.078], [4.999, 6.158, 18.275], [0.692, 9.873, 15.18], [5.688, 4.358, 20.012], [10.434, 9.827, 13.4], [1.033, 3.375, 16.755], [0.21, 4.34, 19.965], [9.237, 6.222, 13.21], [9.323, 4.452, 18.644], [9.42, 7.813, 16.286]]}, "structure_after_r2SCAN": {"cell_angstrom": [10.5, 10.5, 29.0], "elements": "O O Si O O Si O Si Si O O O Si O O O O O O O O O O Si O O O O O Si Si O Si Si O O O O Si O O O O Si Si O Si Si Si O O Si Si O Si O O O Si O O O Si O Si O O Si O O O Si O O Hf O O O Hf O Hf O O O O O O Hf O O Hf O O O O O Hf O Hf O Hf O Hf O Hf Hf O Hf Hf Hf O Hf O O Hf O O Hf O Hf O Hf O O O O O O O O Hf Hf O Hf O O O O Hf O Hf O O O O Sn O O O Sn Sn Sn O O Sn O O O O Sn Li O O Li O", "tags": "101110010000011110111100011001100101111000100010100000101101001000011010121221211211122112111121122211222212222121212122112212211112111222211212111111111111111111111", "positions_angstrom": [[4.972, 7.558, 10.467], [4.267, 9.809, 8.873], [3.144, 1.276, 11.736], [4.744, 9.836, 17.671], [0.286, 3.302, 13.636], [1.011, 0.326, 6.826], [6.202, 9.382, 6.953], [8.662, 7.317, 11.975], [4.406, 6.244, 7.295], [1.91, 1.123, 5.724], [3.037, 5.492, 7.685], [6.726, 3.792, 5.265], [10.164, 8.204, 6.713], [1.299, 6.523, 9.752], [7.172, 7.203, 11.384], [2.747, 10.42, 12.559], [8.871, 3.432, 11.628], [7.624, 4.59, 7.683], [2.324, 9.019, 10.372], [6.209, 0.227, 13.487], [2.533, 2.602, 12.402], [2.669, 1.083, 10.199], [8.337, 10.475, 7.943], [10.288, 6.881, 9.255], [7.386, 8.302, 8.992], [1.926, 3.963, 9.42], [5.19, 5.974, 12.791], [5.408, 3.419, 7.547], [9.9, 5.67, 8.249], [2.328, 8.941, 11.986], [6.114, 0.532, 11.904], [10.489, 1.35, 7.531], [3.357, 1.663, 6.251], [1.937, 5.227, 10.42], [8.288, 2.269, 6.612], [1.081, 4.748, 11.692], [3.441, 5.529, 10.919], [2.474, 4.734, 13.92], [6.457, 8.232, 10.383], [9.252, 4.658, 5.761], [2.946, 2.609, 7.532], [0.332, 9.541, 6.1], [4.741, 1.377, 11.713], [2.288, 4.052, 7.861], [7.985, 3.82, 6.293], [8.599, 2.178, 9.247], [7.846, 2.779, 10.54], [4.647, 9.438, 7.332], [2.774, 10.193, 9.378], [0.233, 6.815, 6.078], [1.908, 10.267, 8.05], [6.268, 4.406, 8.536], [8.918, 1.454, 7.85], [4.84, 5.424, 5.929], [1.615, 3.84, 12.897], [10.433, 8.205, 8.327], [8.634, 8.826, 12.598], [6.677, 3.813, 9.992], [7.622, 9.087, 7.607], [9.516, 7.105, 10.618], [4.16, 0.255, 6.479], [5.475, 5.844, 8.503], [9.445, 2.622, 12.944], [4.175, 7.852, 7.085], [10.364, 5.351, 6.717], [8.543, 8.26, 6.554], [1.026, 4.237, 6.86], [4.27, 6.7, 11.653], [0.855, 8.633, 12.492], [4.233, 2.712, 5.335], [7.214, 1.568, 11.375], [5.255, 3.833, 5.95], [2.069, 9.849, 17.491], [5.867, 1.138, 23.268], [6.039, 2.8, 19.177], [5.87, 4.637, 23.278], [0.615, 1.136, 23.269], [-0.52, 1.07, 19.638], [1.911, 9.878, 22.9], [7.577, 6.313, 18.046], [8.622, 8.042, 18.11], [8.637, 2.885, 21.509], [8.456, 2.568, 14.19], [7.134, 5.348, 15.183], [9.936, 1.18, 12.358], [8.308, 8.137, 23.321], [5.915, 6.384, 21.316], [3.507, 4.512, 17.949], [2.643, 7.917, 16.026], [5.912, 9.887, 21.311], [0.892, 6.233, 19.133], [7.325, 3.62, 17.906], [1.975, 1.111, 19.336], [7.184, 8.191, 19.634], [5.916, 2.894, 21.314], [-0.54, 8.174, 19.736], [7.847, 3.471, 15.911], [0.663, 6.382, 21.316], [1.914, 2.881, 22.902], [5.867, 8.139, 23.27], [6.104, 9.899, 19.22], [4.667, 2.826, 17.701], [7.163, 9.884, 22.895], [3.383, 9.88, 21.509], [9.749, 1.135, 21.795], [7.164, 2.883, 22.899], [7.265, 1.188, 19.322], [7.164, 6.384, 22.902], [1.912, 6.379, 22.904], [9.749, 8.134, 21.796], [3.057, 8.131, 23.326], [5.75, 1.17, 15.154], [3.062, 4.63, 23.328], [5.872, 3.107, 14.771], [4.498, 8.132, 21.799], [-0.038, 7.138, 17.572], [3.386, 6.382, 21.516], [3.398, 1.138, 17.762], [0.615, 8.131, 23.272], [9.752, 4.635, 21.799], [2.179, 4.554, 19.475], [0.87, 9.86, 19.253], [8.308, 1.132, 23.32], [8.635, 9.886, 21.503], [7.336, 1.449, 16.361], [3.056, 1.126, 23.322], [0.666, 2.891, 21.315], [-0.457, 9.822, 17.674], [2.115, 2.834, 17.468], [1.816, 5.482, 17.242], [5.992, 6.558, 19.235], [4.503, 4.634, 21.803], [4.715, 8.237, 19.674], [0.772, 2.82, 19.087], [9.482, 4.662, 16.018], [3.388, 2.884, 21.515], [0.662, 9.882, 21.312], [8.311, 4.632, 23.322], [4.497, 1.132, 21.796], [7.533, 9.736, 17.742], [0.595, 8.691, 16.203], [0.619, 4.634, 23.277], [4.714, 1.11, 19.586], [8.636, 6.384, 21.512], [2.028, 7.982, 19.246], [5.345, 4.979, 14.425], [0.532, 6.995, 14.873], [4.025, 5.185, 15.836], [3.968, 1.019, 15.807], [8.684, 0.916, 17.906], [3.49, 8.284, 17.88], [9.056, 6.346, 15.047], [-0.631, 2.456, 17.448], [3.309, 7.742, 12.477], [2.215, 6.062, 15.379], [6.259, 9.719, 10.985], [4.415, 6.485, 17.929], [0.211, 10.158, 14.974], [5.036, 4.638, 19.592], [10.09, 9.942, 13.173], [0.475, 3.228, 16.091], [-0.434, 4.635, 19.533], [8.936, 6.206, 13.094], [8.754, 4.82, 18.168], [8.857, 8.095, 15.921]]}, "run_times": ["melt and quench of 2 cells with the learned potential PET-MAD, 64 runs (165 atoms): 2,043 to 7,352 s each on 4 vCPUs (AMD EPYC, Intel Xeon).", "r²SCAN relaxation, 126 runs (165 atoms): 115 to 735 s each on 16 vCPUs (AMD EPYC, Intel Xeon).", "HSE06 single point, 3 runs (165 atoms): 440 to 572 s each on 16 vCPUs (AMD EPYC)."]}